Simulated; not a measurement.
{"series": "Core levels of the products of the adsorption of SiH2I2 on the bare nonpolar faces of hexagonal semiconductors", "what_changes": "the compound", "about": "These values are gathered from the members' own records, and the series may have further members that aren't given here. A pair of members is compared in the methods that have both. The methods disagree on it if two put it in opposite orders, each by more than any stated margin, and it's otherwise too close to tell if one is within that margin. Signs are counted likewise. A percentage is null where the mean size is within the margin. Agreement between methods doesn't show that they're right.", "quantities": [{"quantity": "Si 2p3/2 binding energy from the clean face's vacuum level, in eV", "methods_and_checks": ["Plane-wave PAW DFT in VASP 6.6.1, as the difference of total energies with and without a core hole, corrected on a surface for the hole's periodic images. Each functional takes the same structure, which r²SCAN+rVV10 in our DFT code relaxed, mostly from a learned potential's proposal. Each element's binding energies are tied to one measured line, so the functionals' agreement on their size shows little, and it's their changes between members that test them. The runs have a frozen core, and on our test molecules r²SCAN's 2p shifts of Al, Si, P and S were on average 6 to 7% larger than all-electron PySCF's, by up to 0.6 eV, and some metals' were off by as large a share or more. A small shift whose initial- and final-state parts nearly cancel can be off by a larger one. A member with unlike atoms of an element gives the sort that its note names. Unless the quantity names an element, that atom can be of another element from one member to the next, as the one that binds comes first. Outside metals each face has its own zero, its vacuum level, so a change of binding energy between faces includes that of their potentials, and spectra wouldn't show it as it stands. Members can differ in their site and coverage, and their own records have the known errors."], "members": [{"member": "bare AlN(10-10)", "note": "2p3/2 of Si in H2ISi, bonded to 2 H and I, and to N of the surface; its sort is unchecked against measurements", "r²SCAN": 106.36, "HSE06": 106.44, "PBEsol": 106.3}, {"member": "bare GaN(10-10)", "note": "2p3/2 of Si in H2ISi, bonded to 2 H and I, and to N of the surface; its sort is unchecked against measurements", "r²SCAN": 106.47, "HSE06": 106.52, "PBEsol": 106.42}, {"member": "bare wurtzite ZnO(10-10)", "note": "2p3/2 of Si in H2ISi, bonded to 2 H and I, and to O of the surface; its sort is unchecked against measurements", "r²SCAN": 107.03, "HSE06": 107.13, "PBEsol": 106.88}], "agreement": {"margin": 0.1, "all methods": {"on_each_member's_sign": {"agree": 3, "disagree": 0}, "on_each_pair's_order": {"agree": 2, "disagree": 0, "too_close_to_tell": 1}}, "HSE06 against r²SCAN": {"on_each_member's_sign": {"agree": 3, "disagree": 0}, "on_each_pair's_order": {"agree": 2, "disagree": 0, "too_close_to_tell": 1}, "mean_difference": 0.0767, "mean_absolute_difference_as_percent_of_the_mean_size": 0.1, "mean_absolute_difference_in_changes_between_members_as_percent_of_their_mean_size": 7.5}, "PBEsol against r²SCAN": {"on_each_member's_sign": {"agree": 3, "disagree": 0}, "on_each_pair's_order": {"agree": 3, "disagree": 0}, "mean_difference": -0.0867, "mean_absolute_difference_as_percent_of_the_mean_size": 0.1, "mean_absolute_difference_in_changes_between_members_as_percent_of_their_mean_size": 14.9}}}, {"quantity": "shift from free SiH2I2's Si bonded to 2 H and 2 I, in eV", "methods_and_checks": ["Plane-wave PAW DFT in VASP 6.6.1, as the difference of total energies with and without a core hole, corrected on a surface for the hole's periodic images. Each functional takes the same structure, which r²SCAN+rVV10 in our DFT code relaxed, mostly from a learned potential's proposal. Each element's binding energies are tied to one measured line, so the functionals' agreement on their size shows little, and it's their changes between members that test them. The runs have a frozen core, and on our test molecules r²SCAN's 2p shifts of Al, Si, P and S were on average 6 to 7% larger than all-electron PySCF's, by up to 0.6 eV, and some metals' were off by as large a share or more. A small shift whose initial- and final-state parts nearly cancel can be off by a larger one. A member with unlike atoms of an element gives the sort that its note names. Unless the quantity names an element, that atom can be of another element from one member to the next, as the one that binds comes first. Outside metals each face has its own zero, its vacuum level, so a change of binding energy between faces includes that of their potentials, and spectra wouldn't show it as it stands. Members can differ in their site and coverage, and their own records have the known errors."], "members": [{"member": "bare AlN(10-10)", "note": "2p3/2 of Si in H2ISi, bonded to 2 H and I, and to N of the surface; counted from free SiH2I2's Si bonded to 2 H and 2 I; its sort is unchecked against measurements", "r²SCAN": -1.66, "HSE06": -1.63, "PBEsol": -1.66}, {"member": "bare GaN(10-10)", "note": "2p3/2 of Si in H2ISi, bonded to 2 H and I, and to N of the surface; counted from free SiH2I2's Si bonded to 2 H and 2 I; its sort is unchecked against measurements", "r²SCAN": -1.55, "HSE06": -1.55, "PBEsol": -1.55}, {"member": "bare wurtzite ZnO(10-10)", "note": "2p3/2 of Si in H2ISi, bonded to 2 H and I, and to O of the surface; counted from free SiH2I2's Si bonded to 2 H and 2 I; its sort is unchecked against measurements", "r²SCAN": -1.0, "HSE06": -0.94, "PBEsol": -1.08}], "agreement": {"margin": 0.1, "all methods": {"on_each_member's_sign": {"agree": 3, "disagree": 0}, "on_each_pair's_order": {"agree": 2, "disagree": 0, "too_close_to_tell": 1}}, "HSE06 against r²SCAN": {"on_each_member's_sign": {"agree": 3, "disagree": 0}, "on_each_pair's_order": {"agree": 2, "disagree": 0, "too_close_to_tell": 1}, "mean_difference": 0.03, "mean_absolute_difference_as_percent_of_the_mean_size": 2.1, "mean_absolute_difference_in_changes_between_members_as_percent_of_their_mean_size": 9.1}, "PBEsol against r²SCAN": {"on_each_member's_sign": {"agree": 3, "disagree": 0}, "on_each_pair's_order": {"agree": 3, "disagree": 0}, "mean_difference": -0.0267, "mean_absolute_difference_as_percent_of_the_mean_size": 1.9, "mean_absolute_difference_in_changes_between_members_as_percent_of_their_mean_size": 12.1}}}, {"quantity": "I 3d5/2 binding energy from the clean face's vacuum level, in eV", "methods_and_checks": ["Plane-wave PAW DFT in VASP 6.6.1, as the difference of total energies with and without a core hole, corrected on a surface for the hole's periodic images. Each functional takes the same structure, which r²SCAN+rVV10 in our DFT code relaxed, mostly from a learned potential's proposal. Each element's binding energies are tied to one measured line, so the functionals' agreement on their size shows little, and it's their changes between members that test them. The runs have a frozen core, and on our test molecules r²SCAN's 2p shifts of Al, Si, P and S were on average 6 to 7% larger than all-electron PySCF's, by up to 0.6 eV, and some metals' were off by as large a share or more. A small shift whose initial- and final-state parts nearly cancel can be off by a larger one. A member with unlike atoms of an element gives the sort that its note names. Unless the quantity names an element, that atom can be of another element from one member to the next, as the one that binds comes first. Outside metals each face has its own zero, its vacuum level, so a change of binding energy between faces includes that of their potentials, and spectra wouldn't show it as it stands. Members can differ in their site and coverage, and their own records have the known errors."], "members": [{"member": "bare AlN(10-10)", "note": "3d5/2 of I, bonded to Al of the surface; its sort is unchecked against measurements", "r²SCAN": 624.52, "HSE06": 624.5, "PBEsol": 624.6}, {"member": "bare GaN(10-10)", "note": "3d5/2 of I, bonded to Ga of the surface; its sort is unchecked against measurements", "r²SCAN": 624.48, "HSE06": 624.44, "PBEsol": 624.58}, {"member": "bare wurtzite ZnO(10-10)", "note": "3d5/2 of I, bonded to 2 Zn of the surface; its sort is unchecked against measurements", "r²SCAN": 624.94, "HSE06": 624.95, "PBEsol": 624.99}], "agreement": {"margin": 0.1, "all methods": {"on_each_member's_sign": {"agree": 3, "disagree": 0}, "on_each_pair's_order": {"agree": 2, "disagree": 0, "too_close_to_tell": 1}}, "HSE06 against r²SCAN": {"on_each_member's_sign": {"agree": 3, "disagree": 0}, "on_each_pair's_order": {"agree": 2, "disagree": 0, "too_close_to_tell": 1}, "mean_difference": -0.0167, "mean_absolute_difference_as_percent_of_the_mean_size": 0.0, "mean_absolute_difference_in_changes_between_members_as_percent_of_their_mean_size": 10.9}, "PBEsol against r²SCAN": {"on_each_member's_sign": {"agree": 3, "disagree": 0}, "on_each_pair's_order": {"agree": 2, "disagree": 0, "too_close_to_tell": 1}, "mean_difference": 0.0767, "mean_absolute_difference_as_percent_of_the_mean_size": 0.0, "mean_absolute_difference_in_changes_between_members_as_percent_of_their_mean_size": 10.9}}}, {"quantity": "shift from free SiH2I2's I bonded to Si, in eV", "methods_and_checks": ["Plane-wave PAW DFT in VASP 6.6.1, as the difference of total energies with and without a core hole, corrected on a surface for the hole's periodic images. Each functional takes the same structure, which r²SCAN+rVV10 in our DFT code relaxed, mostly from a learned potential's proposal. Each element's binding energies are tied to one measured line, so the functionals' agreement on their size shows little, and it's their changes between members that test them. The runs have a frozen core, and on our test molecules r²SCAN's 2p shifts of Al, Si, P and S were on average 6 to 7% larger than all-electron PySCF's, by up to 0.6 eV, and some metals' were off by as large a share or more. A small shift whose initial- and final-state parts nearly cancel can be off by a larger one. A member with unlike atoms of an element gives the sort that its note names. Unless the quantity names an element, that atom can be of another element from one member to the next, as the one that binds comes first. Outside metals each face has its own zero, its vacuum level, so a change of binding energy between faces includes that of their potentials, and spectra wouldn't show it as it stands. Members can differ in their site and coverage, and their own records have the known errors."], "members": [{"member": "bare AlN(10-10)", "note": "3d5/2 of I, bonded to Al of the surface; counted from free SiH2I2's I bonded to Si; its sort is unchecked against measurements", "r²SCAN": -2.12, "HSE06": -2.15, "PBEsol": -2.04}, {"member": "bare GaN(10-10)", "note": "3d5/2 of I, bonded to Ga of the surface; counted from free SiH2I2's I bonded to Si; its sort is unchecked against measurements", "r²SCAN": -2.16, "HSE06": -2.2, "PBEsol": -2.07}, {"member": "bare wurtzite ZnO(10-10)", "note": "3d5/2 of I, bonded to 2 Zn of the surface; counted from free SiH2I2's I bonded to Si; its sort is unchecked against measurements", "r²SCAN": -1.7, "HSE06": -1.69, "PBEsol": -1.66}], "agreement": {"margin": 0.1, "all methods": {"on_each_member's_sign": {"agree": 3, "disagree": 0}, "on_each_pair's_order": {"agree": 2, "disagree": 0, "too_close_to_tell": 1}}, "HSE06 against r²SCAN": {"on_each_member's_sign": {"agree": 3, "disagree": 0}, "on_each_pair's_order": {"agree": 2, "disagree": 0, "too_close_to_tell": 1}, "mean_difference": -0.02, "mean_absolute_difference_as_percent_of_the_mean_size": 1.3, "mean_absolute_difference_in_changes_between_members_as_percent_of_their_mean_size": 10.9}, "PBEsol against r²SCAN": {"on_each_member's_sign": {"agree": 3, "disagree": 0}, "on_each_pair's_order": {"agree": 2, "disagree": 0, "too_close_to_tell": 1}, "mean_difference": 0.07, "mean_absolute_difference_as_percent_of_the_mean_size": 3.5, "mean_absolute_difference_in_changes_between_members_as_percent_of_their_mean_size": 10.9}}}, {"quantity": "shift from the substrate's own line, of a surface atom that the species has changed, in eV", "methods_and_checks": ["Plane-wave PAW DFT in VASP 6.6.1, as the difference of total energies with and without a core hole, corrected on a surface for the hole's periodic images. Each functional takes the same structure, which r²SCAN+rVV10 in our DFT code relaxed, mostly from a learned potential's proposal. Each element's binding energies are tied to one measured line, so the functionals' agreement on their size shows little, and it's their changes between members that test them. The runs have a frozen core, and on our test molecules r²SCAN's 2p shifts of Al, Si, P and S were on average 6 to 7% larger than all-electron PySCF's, by up to 0.6 eV, and some metals' were off by as large a share or more. A small shift whose initial- and final-state parts nearly cancel can be off by a larger one. A member with unlike atoms of an element gives the sort that its note names. Unless the quantity names an element, that atom can be of another element from one member to the next, as the one that binds comes first. Outside metals each face has its own zero, its vacuum level, so a change of binding energy between faces includes that of their potentials, and spectra wouldn't show it as it stands. Members can differ in their site and coverage, and their own records have the known errors."], "members": [{"member": "bare AlN(10-10)", "note": "2p3/2 of surface Al bonded to 3 N, and to I of the species; the mean of 1 at 0.26 and 1 at 1.19 in r²SCAN; its sort is unchecked against measurements", "r²SCAN": 0.72, "HSE06": 0.76, "PBEsol": 0.69}, {"member": "bare GaN(10-10)", "note": "2p3/2 of surface Ga bonded to 3 N, and to I of the species; the mean of 1 at 0.27 and 1 at 0.89 in r²SCAN; its sort is unchecked against measurements", "r²SCAN": 0.58, "HSE06": 0.62, "PBEsol": 0.56}, {"member": "bare wurtzite ZnO(10-10)", "note": "2p3/2 of surface Zn bonded to 3 O, and to I of the species; the mean of 1 at 0.32 and 2 at 0.75 in r²SCAN; its sort is unchecked against measurements", "r²SCAN": 0.61, "HSE06": 0.62, "PBEsol": 0.59}], "agreement": {"margin": 0.1, "all methods": {"on_each_member's_sign": {"agree": 3, "disagree": 0}, "on_each_pair's_order": {"agree": 1, "disagree": 0, "too_close_to_tell": 2}}, "HSE06 against r²SCAN": {"on_each_member's_sign": {"agree": 3, "disagree": 0}, "on_each_pair's_order": {"agree": 2, "disagree": 0, "too_close_to_tell": 1}, "mean_difference": 0.03, "mean_absolute_difference_as_percent_of_the_mean_size": 4.7, "mean_absolute_difference_in_changes_between_members_as_percent_of_their_mean_size": null}, "PBEsol against r²SCAN": {"on_each_member's_sign": {"agree": 3, "disagree": 0}, "on_each_pair's_order": {"agree": 1, "disagree": 0, "too_close_to_tell": 2}, "mean_difference": -0.0233, "mean_absolute_difference_as_percent_of_the_mean_size": 3.7, "mean_absolute_difference_in_changes_between_members_as_percent_of_their_mean_size": null}}}]}